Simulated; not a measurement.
{"formula": "DyAgSn", "space_group": "P6_3mc", "property": "Bader charges", "method": {"name": "r²SCAN, with Bader's analysis of the density", "program": "our DFT code", "known_error": "In our tests on ten compounds of lanthanides with 4f in the core, our DFT code's charge on the lanthanide was 0.03 to 0.08 e higher than VASP's, and no other element's differed by more."}, "notes": ["A Bader charge is not an oxidation state: in a salt it's usually smaller, and in an alloy it also counts how the atoms share the space.", "Our own script averages the atoms' charges, and gives any maximum of the density on a bond between two like atoms of a non-metal or metalloid to those atoms.", "Electrons between the atoms, as in an electride, count as an atom's unless the density has a maximum there.", "The values leave out spin–orbit coupling.", "The remaining notes are on the crystal's structure and ground state.", "Dy is calculated as trivalent, with its 4f electrons held in the core, so their moment and levels are left out. Its PAW file is pslibrary's, regenerated with an added f projector that was set by agreement with VASP.", "The ground state's values with spin–orbit coupling are our DFT code's without it, plus the changes that VASP finds in r²SCAN, since our DFT code can't add it with our PAW files that hold 4f electrons in the core."], "caution": "The crystal's structure or ground state is in some doubt; see the notes after the results.", "values": {"mean_charges_e": {"Dy": 1.55, "Ag": -0.77, "Sn": -0.78}, "mean_basin_volumes_Å3": {"Dy": 18.2, "Ag": 23.5, "Sn": 29.1}}, "structure": {"cell": {"a": 4.695, "c": 7.413}, "sites": [["Dy", "2a", 0, 0, 0], ["Ag", "2b", "1/3", "2/3", 0.1829], ["Sn", "2b", "1/3", "2/3", 0.7798]], "relaxed_in": "r²SCAN", "starting_structure": "a calculated one from the Materials Project"}, "ground_state": {"method": "r²SCAN", "program": "our DFT code", "energy_above_hull_meV_per_atom": 0, "magnetic_order_without_4f_moments": "none"}, "notes_on_the_results": {"notes": ["The remaining notes are on the crystal's structure and ground state.", "Learned potentials relaxed some other structures of this formula and put them higher, and DFT didn't calculate them, so one may still be lower."]}, "run_times": {"this_property": ["Our DFT code, r²SCAN single point with Bader charges (6 atoms, 847 k-points): 42 s on 4 vCPUs (AMD EPYC)."]}}